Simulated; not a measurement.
{"formula": "WCrMnGa", "space_group": "F-43m", "property": "band gap", "method": {"name": "HSE06, without phonons or spin–orbit coupling", "program": "dft", "known_error": "In our tests HSE06 closed several narrow gaps, of up to 0.3 eV, and an optical one of 0.75 eV. A zero can also be false where the real crystal has a lower symmetry."}, "notes": ["The remaining notes are on the crystal's structure and ground state.", "r²SCAN puts the magnetic metals Cr, Fe and Co too low in energy beside many of their compounds, so one that has been made can seem unstable, most of all where that element is among its competing phases.", "r²SCAN can give a metal moments that are too large, or that the real one lacks, and can choose the wrong order."], "caution": "Some of these results are doubtful; see the notes after them.", "values": {"band_gap_eV": 0.0}, "structure": {"cell": {"a": 5.934}, "sites": [["W", "4a", 0, 0, 0], ["Cr", "4c", 0.25, 0.25, 0.25], ["Mn", "4d", 0.75, 0.75, 0.75], ["Ga", "4b", 0.5, 0.5, 0.5]], "relaxed_in": "r²SCAN", "starting_structure": "a calculated one from the Open Quantum Materials Database"}, "ground_state": {"method": "r²SCAN", "program": "dft", "energy_above_hull_meV_per_atom": 207, "band_gap_eV": 0.0, "band_gap_with_spin_orbit_eV": 0.0, "magnetic_order": "ferrimagnetic"}, "notes_on_the_results": {"notes": ["Neither spin has a gap at the Fermi level in HSE06.", "HSE06's result is from a start with a U on the d or f orbitals (but none in the result), which ends 151 meV per atom below the usual start, with no atom moved.", "The moments change markedly in HSE06: one on Mn is 3.57 μB, against 1.19 μB in r²SCAN.", "In a metal a hybrid usually overstates the moments of d electrons, so the larger moment needn't be the right one."]}, "run_times": {"this_property": ["HSE06 single point with band energies (4 atoms, 7×7×7 k-mesh, bands at 7 k-points, spin-polarised): 3.0 min on 16 vCPUs (AMD EPYC).", "HSE06 single point (4 atoms, 7×7×7 k-mesh, spin-polarised): 15 s on 16 vCPUs (AMD EPYC).", "HSE06 single point with band energies (4 atoms, 7×7×7 k-mesh, bands at 7 k-points, spin-polarised): 27 s on 16 vCPUs (AMD EPYC).", "Together these used 59 vCPU-minutes."]}}